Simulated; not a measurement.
{"formula": "CH6F6N3P", "space_group": "R-3m", "property": "Bader charges", "method": {"name": "r²SCAN+rVV10, with Bader's analysis of the density", "program": "our DFT code", "known_error": "In our tests on over 100 crystals, our DFT code's and VASP's mean charges of an element differed by 0.01 e in the median, and by about 0.3 e at most, in perchlorates, where our DFT code's match a calculation with all the electrons."}, "notes": ["A Bader charge is not an oxidation state: in a salt it's usually smaller, and in an alloy it also counts how the atoms share the space.", "Our own script averages the atoms' charges, and gives any maximum of the density on a bond between two like atoms of a non-metal or metalloid to those atoms.", "The remaining notes are on the crystal's structure and ground state.", "In a crystal of molecules, the gap in r²SCAN+rVV10 was typically 35 to 45% narrower than by G₀W₀ in our tests."], "values": {"mean_charges_e": {"C": 1.89, "H": 0.49, "P": 4.0, "N": -1.29, "F": -0.83}, "mean_basin_volumes_Å3": {"C": 4.0, "H": 2.8, "P": 2.1, "N": 15.2, "F": 13.6}}, "structure": {"cell": {"a": 8.157, "c": 15.672}, "sites": [["C", "6c", 0, 0, 0.2473], ["H", "36i", 0.0248, 0.2613, 0.7519], ["P", "3a", 0, 0, 0], ["P", "3b", 0, 0, 0.5], ["N", "18h", 0.094, 0.906, 0.7528], ["F", "18h", 0.0934, 0.9066, 0.4404], ["F", "18h", 0.0936, 0.9064, 0.0596]], "relaxed_in": "r²SCAN+rVV10", "starting_structure": "a measured one from the Crystallography Open Database"}, "ground_state": {"method": "r²SCAN+rVV10", "program": "our DFT code", "energy_above_hull_meV_per_atom": 0, "magnetic_order": "none"}, "notes_on_the_results": {"notes": ["The remaining notes are on the crystal's structure and ground state.", "Its volume ends 11% smaller and its cell's c ends 8% shorter than in the measured structure from which it began. The calculation leaves out thermal and zero-point expansion."]}, "run_times": {"this_property": ["Our DFT code, r²SCAN+rVV10 single point with Bader charges (34 atoms, 175 k-points): 18 s on 16 vCPUs (Intel Xeon)."]}}